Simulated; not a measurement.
{"subject": "A step of wet etching: the Si–C bond of Si(OH)₃–CH₂SiH₃, attacked in water by HF, with 3 further water molecules", "context": "The cluster is a free molecule that stands for one site of SiC or SiCO, with no lattice to hold it. The etchant is met in dilute HF. Clusters and etchants are crossed systematically, so this needn't be a workable etch, and one step's rate isn't a film's etch rate.", "cluster_smiles": "O[Si:1](O)(O)[CH2:2][SiH3]", "etchant_smiles": "[FH:3]", "numbered_atoms": "1 is the centre, 2 leaves it, and 3 or an atom like it attacks. Protons on N, O, S and halogens are free to move, so the names are of the starting forms.", "total_charge": 0, "method": {"search": "A learned potential (OrbMol-v2), with a correction for the solvent that we fitted to DFT, searched at random for the complexes, intermediates and saddles, with protons passing directly or by way of the other molecules. It kept only paths on which the named etchant breaks the named bond, though a water may bind the centre too, and which leave the cluster's other bonds whole. So an attack by another of the molecules, on another bond or on a capping group may be faster. Most of that search ran on a quicker network that we taught to copy the potential, which then refined the lowest. All structures are closed shells, so no path by way of radicals, or of the solid's own electrons and holes, was searched.", "structures_and_vibrations": "B3LYP-D4 in PySCF, in a C-PCM continuum of water with SMD's radii (but at least 2 Å for metals), then converged the lowest candidates, followed each saddle downhill to both its ends by relaxations in short steps, and gave the vibrations, by differences of its forces. Its basis is def2-SVP on H to F, and def2-TZVP on heavier atoms without the main groups' f functions, with diffuse functions on N, chalcogens and halogens. Every structure, vibration and energy here is from DFT or beyond. ", "energies": "Final energies are single points by PySCF, in the def2-TZVPD basis with density fitting, in SMD's continuum of water at 25 °C, with SMD18's radii for Br and I and at least 2 Å for each metal. Elements past Kr have def2's scalar-relativistic core potentials, and there is no other relativity, no spin–orbit coupling and no counterpoise correction. The second continuum is C-PCM, with 1.2 times the van der Waals radii (1.32 Å for H, and at least 2.4 Å for metals) and no surface tensions. The values in a vacuum are on the same structures. There most ions with two or more negative charges don't bind their last electrons, which only the basis holds in. CCSD(T) is a composite estimate of its basis limit in a vacuum, with ωB97M-V's solvation energy added: Hartree–Fock in quadruple zeta, MP2's correlation extrapolated from triple and quadruple zeta (both by PySCF), and Psi4's DLPNO-CCSD(T) less its local MP2 in triple zeta, with its normal cut-offs, but for a tight one on pairs and looser ones on triples. The bases are jun-cc-pV(n+d)Z for H, B to F and Al to Cl, cc-pwCVnZ for the d block, and aug-cc-pwCVnZ less its highest diffuse shell for the heavier p block, with core potentials from Cu on. The d block's outer cores and the heavier p block's d shells are correlated, and other cores are frozen. On 14 small reactions of ours, the local approximation was 0.014 eV (0.6% of their mean size) from canonical CCSD(T) on average, and at most 0.04 eV (3%), and bound every complex a little too weakly.", "charges_and_bond_orders": "Charges, Wiberg's bond orders (both in intrinsic atomic orbitals) and frontier levels are ωB97M-V's in SMD. Atoms are numbered by their lines in that point's own structure, and angles are in degrees.", "free_energies": "A free energy adds to each method's energy the zero-point and thermal terms of a rigid rotor and harmonic oscillator, with Grimme's free-rotor entropy for soft modes, at 1 mol/L. Each state is the lowest arrangement that was found for it, with no symmetry number or entropy of conformers, so values are for one bond. Changes of conformer and of hydrogen bonds, the moves of protons away from an intermediate's centre or within the reactants' and products' complexes, and a metal's uptake of water are all taken to be fast.", "barriers_and_rates": "The barrier is the largest rise in free energy along the path, from the separate reactants, their complex, or any intermediate that is reached before that rise's top. B3LYP-D4, with estimated thermal terms, judges which minima off the path are so reached. But where such a minimum seemed deep enough to raise the barrier, and its way in lay within about 30 kJ/mol of that top, ωB97M-V at 25 °C settles it for all methods. Every method's barrier is along the path that is lowest by ωB97M-V, which needn't be its own lowest. Rates are Eyring's, with no tunnelling or recrossing. The continuum is that of pure water at 25 °C at every temperature, which is a rough stand-in for a hot or concentrated bath, and its own entropy is counted in the energy. Bringing molecules together costs a gas's entropy here, so a barrier from the separate reactants probably grows too fast with temperature, by roughly 15 kJ/mol in 100 K, and these rates give no reliable activation energy."}, "known_errors": "These calculations missed their check against measurements, in every method. On 31 measured rates of molecules in water, ωB97M-V's barriers are 13 kJ/mol (17%) off on average, which is over a hundredfold in rate. It orders 49 of 53 clearly different pairs of molecules' rates rightly, but its differences are about as far off as the measured ones are large. Against 19 etch rates of Si, Ge and their compounds, each taken as one site's barrier, it's 27 kJ/mol (30%) off, and orders only 16 of 21 clear pairs rightly, so it doesn't predict selectivities. Its 22 activation energies are 30 kJ/mol (51%) too low on average. No molecule tested an oxidation, fluoride's attack on Si, or any bond of Si or Ge but Si–O, and nothing tested HfO₂, ZrO₂, a low-k film or any III–V compound but AlN. In our own tests, three new searches in place of the one, with an earlier and less thorough way of following them up, moved 102 barriers by 4 kJ/mol (6%) on average, 13 of them by over 10, and by at most 26. Converging and vibrating the structures again in a triple-zeta basis on every atom moved 21 smaller cases' barriers by 1.2 kJ/mol (1.4%) on average, and by at most 4. The forces leave out the grid's response. Adding it, on a finer grid, moved 34 structures' free energies by 0.3 kJ/mol on average (0.4% of a typical barrier), and by at most 3.", "separate_reactants": {"about": "The zero of every level is the cluster alone at 1 mol/L, and the etchant together with its waters at 1 mol/L, each in the continuum.", "cluster": {"centre": "Si2", "centre's_charge": 1.86, "centre's_neighbours": [{"atoms": "Si2–C5", "group": "CH₂(Si), which leaves", "length_ang": 1.842, "bond_order": 0.78, "charge": -1.14}, {"atoms": "Si2–O1", "group": "OH", "length_ang": 1.65, "bond_order": 0.75, "charge": -0.92, "hydrogen_bonds_accepted": 0, "angle_from_the_leaving_atom": 107}, {"atoms": "Si2–O3", "group": "OH", "length_ang": 1.645, "bond_order": 0.75, "charge": -0.92, "hydrogen_bonds_accepted": 0, "angle_from_the_leaving_atom": 108}, {"atoms": "Si2–O4", "group": "OH", "length_ang": 1.652, "bond_order": 0.75, "charge": -0.91, "hydrogen_bonds_accepted": 0, "angle_from_the_leaving_atom": 115}], "highest_filled_eV": -10.857, "lowest_empty_eV": 0.716}, "etchant_with_its_waters": {"molecules": "HF + 3 H₂O", "highest_filled_eV": -11.694}}, "mechanism": "dissociative: the bond breaks before the new group binds", "lowest_path_found": [{"point": "the reactants' complex", "molecules": "Si₂CH₈O₃ + HF + 3 H₂O", "free_energy_at_25_C_kJ_per_mol": {"ωB97M-V": 16.9, "PBE0-D3(BJ)": 11.7, "r²SCAN-D4": 9.6, "LC-ωPBE-D3(BJ)": 17.2, "CCSD(T)": 19.6, "ωB97M-V in C-PCM": 18.1}, "energy_without_thermal_terms_by_ωB97M-V_kJ_per_mol": -34.5, "centre": "Si2", "centre's_charge": 1.83, "centre's_neighbours": [{"atoms": "Si2–C5", "group": "CH₂(Si), which leaves", "length_ang": 1.845, "bond_order": 0.79, "charge": -1.13}, {"atoms": "Si2–O1", "group": "OH", "length_ang": 1.633, "bond_order": 0.78, "charge": -0.94, "hydrogen_bonds_accepted": 0, "angle_from_the_leaving_atom": 110}, {"atoms": "Si2–O3", "group": "OH", "length_ang": 1.676, "bond_order": 0.67, "charge": -0.88, "hydrogen_bonds_accepted": 1, "angle_from_the_leaving_atom": 111}, {"atoms": "Si2–O4", "group": "OH", "length_ang": 1.636, "bond_order": 0.79, "charge": -0.93, "hydrogen_bonds_accepted": 0, "angle_from_the_leaving_atom": 109}]}, {"point": "saddle 1", "what": "Between the two ends of its descents, H19 moves from F7 to C5.", "unstable_mode_per_cm": "742i", "that_mode_mostly_changes": ["F7–H19", "C5–H19"], "free_energy_at_25_C_kJ_per_mol": {"ωB97M-V": 156.4, "PBE0-D3(BJ)": 148.8, "r²SCAN-D4": 136.4, "LC-ωPBE-D3(BJ)": 157.5, "CCSD(T)": 165.4, "ωB97M-V in C-PCM": 158.3}, "energy_without_thermal_terms_by_ωB97M-V_kJ_per_mol": 101.7, "centre": "Si2", "centre's_charge": 1.91, "centre's_neighbours": [{"atoms": "Si2–C5", "group": "CH₃(Si), which leaves", "length_ang": 1.942, "bond_order": 0.52, "charge": -1.13}, {"atoms": "Si2–O1", "group": "OH", "length_ang": 1.633, "bond_order": 0.77, "charge": -0.91, "hydrogen_bonds_accepted": 0, "angle_from_the_leaving_atom": 105}, {"atoms": "Si2–O3", "group": "OH", "length_ang": 1.618, "bond_order": 0.81, "charge": -0.92, "hydrogen_bonds_accepted": 0, "angle_from_the_leaving_atom": 110}, {"atoms": "Si2–O4", "group": "OH", "length_ang": 1.615, "bond_order": 0.82, "charge": -0.93, "hydrogen_bonds_accepted": 0, "angle_from_the_leaving_atom": 110}], "other_changing_bonds": [{"atoms": "C5–H19", "length_ang": 1.299, "bond_order": 0.49}, {"atoms": "F7–H19", "length_ang": 1.279, "bond_order": 0.28}]}, {"point": "intermediate 1", "what": "an intermediate with the bond whole", "molecules": "Si₂CH₉O₃⁺ + F⁻ + 3 H₂O", "free_energy_at_25_C_kJ_per_mol": {"ωB97M-V": 155.0, "PBE0-D3(BJ)": 148.7, "r²SCAN-D4": 137.4, "LC-ωPBE-D3(BJ)": 157.1, "CCSD(T)": 166.7, "ωB97M-V in C-PCM": 158.7}, "energy_without_thermal_terms_by_ωB97M-V_kJ_per_mol": 98.8, "centre": "Si2", "centre's_charge": 1.94, "centre's_neighbours": [{"atoms": "Si2–C5", "group": "CH₃(Si), which leaves", "length_ang": 2.081, "bond_order": 0.34, "charge": -1.01}, {"atoms": "Si2–O1", "group": "OH", "length_ang": 1.607, "bond_order": 0.84, "charge": -0.93, "hydrogen_bonds_accepted": 0, "angle_from_the_leaving_atom": 105}, {"atoms": "Si2–O3", "group": "OH", "length_ang": 1.608, "bond_order": 0.83, "charge": -0.93, "hydrogen_bonds_accepted": 0, "angle_from_the_leaving_atom": 100}, {"atoms": "Si2–O4", "group": "OH", "length_ang": 1.598, "bond_order": 0.87, "charge": -0.95, "hydrogen_bonds_accepted": 0, "angle_from_the_leaving_atom": 103}]}, {"point": "saddle 2", "what": "Between the two ends of its descents, Si2–C5 breaks and H11 moves from O1 to O10.", "unstable_mode_per_cm": "329i", "that_mode_mostly_changes": ["O1–H11", "O10–H11"], "free_energy_at_25_C_kJ_per_mol": {"ωB97M-V": 153.6, "PBE0-D3(BJ)": 146.9, "r²SCAN-D4": 133.1, "LC-ωPBE-D3(BJ)": 157.5, "CCSD(T)": 166.6, "ωB97M-V in C-PCM": 162.3}, "energy_without_thermal_terms_by_ωB97M-V_kJ_per_mol": 116.9, "note": "By ωB97M-V, with the thermal terms, it lies under a neighbouring minimum, and so is no barrier from that side.", "centre": "Si2", "centre's_charge": 1.95, "centre's_neighbours": [{"atoms": "Si2–C5", "group": "CH₃(Si), which leaves", "length_ang": 2.883, "bond_order": 0.05, "charge": -0.9}, {"atoms": "Si2–O1", "group": "O", "length_ang": 1.55, "bond_order": 1.08, "charge": -0.98, "hydrogen_bonds_accepted": 1, "angle_from_the_leaving_atom": 94}, {"atoms": "Si2–O3", "group": "OH", "length_ang": 1.603, "bond_order": 0.85, "charge": -0.87, "hydrogen_bonds_accepted": 0, "angle_from_the_leaving_atom": 91}, {"atoms": "Si2–O4", "group": "OH", "length_ang": 1.564, "bond_order": 0.99, "charge": -0.94, "hydrogen_bonds_accepted": 0, "angle_from_the_leaving_atom": 93}], "other_changing_bonds": [{"atoms": "O1–H11", "length_ang": 1.237, "bond_order": 0.38}, {"atoms": "O10–H11", "length_ang": 1.171, "bond_order": 0.45}]}, {"point": "intermediate 2", "what": "an intermediate with the bond broken and nothing in its place", "molecules": "SiH₂O₃ + SiCH₆ + HF + 3 H₂O", "free_energy_at_25_C_kJ_per_mol": {"ωB97M-V": 119.7, "PBE0-D3(BJ)": 110.8, "r²SCAN-D4": 99.2, "LC-ωPBE-D3(BJ)": 125.1, "CCSD(T)": 124.8, "ωB97M-V in C-PCM": 117.2}, "energy_without_thermal_terms_by_ωB97M-V_kJ_per_mol": 67.7, "centre": "Si2", "centre's_charge": 1.88, "centre's_neighbours": [{"atoms": "Si2–C5", "group": "CH₃(Si), which leaves", "length_ang": 3.749, "bond_order": 0, "charge": -0.89}, {"atoms": "Si2–O1", "group": "O", "length_ang": 1.565, "bond_order": 1.0, "charge": -1.0, "hydrogen_bonds_accepted": 2, "angle_from_the_leaving_atom": 72}, {"atoms": "Si2–O3", "group": "OH", "length_ang": 1.602, "bond_order": 0.85, "charge": -0.91, "hydrogen_bonds_accepted": 0, "angle_from_the_leaving_atom": 86}, {"atoms": "Si2–O4", "group": "OH", "length_ang": 1.596, "bond_order": 0.87, "charge": -0.91, "hydrogen_bonds_accepted": 0, "angle_from_the_leaving_atom": 138}]}, {"point": "held point 1", "what": "No lower saddle was found for this part, in which Si2–F7 forms, H13 moves from O8 to O4, H19 moves from F7 to O10 and H25 moves from O10 to O8. In its place this is the structure relaxed with Si2–F7 held apart, from which DFT falls to the bonded side when it's let go.", "force_left_on_that_bond_eV_per_ang": 0.05, "free_energy_at_25_C_kJ_per_mol": {"ωB97M-V": 144.0, "PBE0-D3(BJ)": 140.0, "r²SCAN-D4": 127.6, "LC-ωPBE-D3(BJ)": 151.7, "CCSD(T)": 148.9, "ωB97M-V in C-PCM": 144.7}, "energy_without_thermal_terms_by_ωB97M-V_kJ_per_mol": 90.0, "centre": "Si2", "centre's_charge": 1.85, "centre's_neighbours": [{"atoms": "Si2–C5", "group": "CH₃(Si), which leaves", "length_ang": 3.666, "bond_order": 0, "charge": -0.89}, {"atoms": "Si2–O1", "group": "OH", "length_ang": 1.619, "bond_order": 0.8, "charge": -0.89, "hydrogen_bonds_accepted": 0, "angle_from_the_leaving_atom": 140}, {"atoms": "Si2–O3", "group": "OH", "length_ang": 1.603, "bond_order": 0.83, "charge": -0.92, "hydrogen_bonds_accepted": 0, "angle_from_the_leaving_atom": 80}, {"atoms": "Si2–O4", "group": "O", "length_ang": 1.545, "bond_order": 1.16, "charge": -1.08, "hydrogen_bonds_accepted": 1, "angle_from_the_leaving_atom": 75}, {"atoms": "Si2–F7", "group": "FH", "length_ang": 3.278, "bond_order": 0, "charge": -0.58, "hydrogen_bonds_accepted": 0, "angle_from_the_leaving_atom": 136}]}, {"point": "the products' complex", "molecules": "SiH₃O₃F + SiCH₆ + 3 H₂O", "free_energy_at_25_C_kJ_per_mol": {"ωB97M-V": -83.0, "PBE0-D3(BJ)": -74.6, "r²SCAN-D4": -86.5, "LC-ωPBE-D3(BJ)": -73.5, "CCSD(T)": -85.0, "ωB97M-V in C-PCM": -81.2}, "energy_without_thermal_terms_by_ωB97M-V_kJ_per_mol": -135.2, "centre": "Si2", "centre's_charge": 1.99, "centre's_neighbours": [{"atoms": "Si2–C5", "group": "CH₃(Si), which leaves", "length_ang": 4.239, "bond_order": 0, "charge": -0.88}, {"atoms": "Si2–O1", "group": "OH", "length_ang": 1.625, "bond_order": 0.77, "charge": -0.91, "hydrogen_bonds_accepted": 0}, {"atoms": "Si2–O3", "group": "OH", "length_ang": 1.616, "bond_order": 0.8, "charge": -0.94, "hydrogen_bonds_accepted": 0}, {"atoms": "Si2–O4", "group": "OH", "length_ang": 1.615, "bond_order": 0.8, "charge": -0.94, "hydrogen_bonds_accepted": 0}, {"atoms": "Si2–F7", "group": "F", "length_ang": 1.626, "bond_order": 0.59, "charge": -0.58, "hydrogen_bonds_accepted": 0}]}], "barrier": {"at_25_C_kJ_per_mol": {"ωB97M-V": 156.4, "PBE0-D3(BJ)": 148.8, "r²SCAN-D4": 137.4, "LC-ωPBE-D3(BJ)": 157.5, "CCSD(T)": 166.7, "ωB97M-V in C-PCM": 162.3}, "range_over_the_methods_kJ_per_mol": 29.3, "that_range_as_percent_of_ωB97M-V's_barrier": 19, "by_ωB97M-V_it_runs": "from the separate reactants to saddle 1", "its_parts_by_ωB97M-V_kJ_per_mol": {"energy_in_a_vacuum": 90.6, "the_continuum": 11.1, "zero_point_energy": 2.2, "thermal_enthalpy": -1.7, "minus_T_times_entropy": 54.2}, "the_same_rise_by_the_structures'_B3LYP-D4_kJ_per_mol": 154.7}, "rates": [{"celsius": 25, "barrier_by_ωB97M-V_kJ_per_mol": 156.4, "log10_of_the_rate_per_second_with_1_mol_per_L_of_etchant": {"ωB97M-V": -14.6, "PBE0-D3(BJ)": -13.3, "r²SCAN-D4": -11.3, "LC-ωPBE-D3(BJ)": -14.8, "CCSD(T)": -16.4, "ωB97M-V in C-PCM": -15.6}, "log10_of_the_dilute_rate_constant_from_the_separate_reactants_by_ωB97M-V_L_per_mol_s": -14.6}, {"celsius": 80, "barrier_by_ωB97M-V_kJ_per_mol": 166.7, "log10_of_the_rate_per_second_with_1_mol_per_L_of_etchant": {"ωB97M-V": -11.8, "PBE0-D3(BJ)": -10.7, "r²SCAN-D4": -8.9, "LC-ωPBE-D3(BJ)": -12.0, "CCSD(T)": -13.2, "ωB97M-V in C-PCM": -12.5}}], "another_path": {"mechanism": "associative: the centre takes a new group, and the bond breaks afterwards", "points": ["the reactants' complex", {"point": "saddle 3", "what": "Between the two ends of its descents, Si2–F7 forms and H19 moves from F7 to O10.", "unstable_mode_per_cm": "236i", "that_mode_mostly_changes": ["F7–H19", "Si2–F7", "O10–H19"], "free_energy_at_25_C_kJ_per_mol": {"ωB97M-V": 70.0, "PBE0-D3(BJ)": 71.7, "r²SCAN-D4": 63.3, "LC-ωPBE-D3(BJ)": 75.1, "CCSD(T)": 77.9, "ωB97M-V in C-PCM": 72.7}, "energy_without_thermal_terms_by_ωB97M-V_kJ_per_mol": 8.8, "centre": "Si2", "centre's_charge": 1.81, "centre's_neighbours": [{"atoms": "Si2–C5", "group": "CH₂(Si), which leaves", "length_ang": 1.854, "bond_order": 0.78, "charge": -1.12}, {"atoms": "Si2–O1", "group": "OH", "length_ang": 1.695, "bond_order": 0.68, "charge": -0.94, "hydrogen_bonds_accepted": 0, "angle_from_the_leaving_atom": 99}, {"atoms": "Si2–O3", "group": "OH", "length_ang": 1.675, "bond_order": 0.71, "charge": -0.87, "hydrogen_bonds_accepted": 1, "angle_from_the_leaving_atom": 119}, {"atoms": "Si2–O4", "group": "OH", "length_ang": 1.679, "bond_order": 0.69, "charge": -0.87, "hydrogen_bonds_accepted": 1, "angle_from_the_leaving_atom": 119}, {"atoms": "Si2–F7", "group": "F", "length_ang": 2.236, "bond_order": 0.19, "charge": -0.61, "hydrogen_bonds_accepted": 1, "angle_from_the_leaving_atom": 81}], "other_changing_bonds": [{"atoms": "F7–H19", "length_ang": 1.197, "bond_order": 0.36}, {"atoms": "O10–H19", "length_ang": 1.156, "bond_order": 0.47}], "other_imaginary_modes_counted_as_real_per_cm": ["14i"]}, {"point": "intermediate 3", "what": "an adduct", "molecules": "Si₂CH₈O₃F⁻ + H₃O⁺ + 2 H₂O", "free_energy_at_25_C_kJ_per_mol": {"ωB97M-V": 61.8, "PBE0-D3(BJ)": 60.6, "r²SCAN-D4": 51.7, "LC-ωPBE-D3(BJ)": 64.6, "CCSD(T)": 68.3, "ωB97M-V in C-PCM": 64.0}, "energy_without_thermal_terms_by_ωB97M-V_kJ_per_mol": -10.7, "centre": "Si2", "centre's_charge": 1.82, "centre's_neighbours": [{"atoms": "Si2–C5", "group": "CH₂(Si), which leaves", "length_ang": 1.881, "bond_order": 0.74, "charge": -1.11}, {"atoms": "Si2–O1", "group": "OH", "length_ang": 1.708, "bond_order": 0.66, "charge": -0.88, "hydrogen_bonds_accepted": 1, "angle_from_the_leaving_atom": 120}, {"atoms": "Si2–O3", "group": "OH", "length_ang": 1.768, "bond_order": 0.54, "charge": -0.91, "hydrogen_bonds_accepted": 1, "angle_from_the_leaving_atom": 96}, {"atoms": "Si2–O4", "group": "OH", "length_ang": 1.713, "bond_order": 0.65, "charge": -0.85, "hydrogen_bonds_accepted": 1, "angle_from_the_leaving_atom": 122}, {"atoms": "Si2–F7", "group": "F", "length_ang": 1.771, "bond_order": 0.45, "charge": -0.68, "hydrogen_bonds_accepted": 0, "angle_from_the_leaving_atom": 91}]}, {"point": "saddle 4", "what": "Between the two ends of its descents, Si2–C5 breaks, H22 moves from O9 to C5 and H23 moves from O8 to O9.", "unstable_mode_per_cm": "1098i", "that_mode_mostly_changes": ["C5–H22", "O9–H22"], "free_energy_at_25_C_kJ_per_mol": {"ωB97M-V": 160.1, "PBE0-D3(BJ)": 158.6, "r²SCAN-D4": 145.4, "LC-ωPBE-D3(BJ)": 163.6, "CCSD(T)": 170.2, "ωB97M-V in C-PCM": 162.4}, "energy_without_thermal_terms_by_ωB97M-V_kJ_per_mol": 100.5, "centre": "Si2", "centre's_charge": 1.87, "centre's_neighbours": [{"atoms": "Si2–C5", "group": "CH₂(Si), which leaves", "length_ang": 2.094, "bond_order": 0.44, "charge": -1.13}, {"atoms": "Si2–O1", "group": "OH", "length_ang": 1.674, "bond_order": 0.71, "charge": -0.92, "hydrogen_bonds_accepted": 0, "angle_from_the_leaving_atom": 87}, {"atoms": "Si2–O3", "group": "OH", "length_ang": 1.68, "bond_order": 0.69, "charge": -0.92, "hydrogen_bonds_accepted": 0, "angle_from_the_leaving_atom": 91}, {"atoms": "Si2–O4", "group": "OH", "length_ang": 1.684, "bond_order": 0.67, "charge": -0.88, "hydrogen_bonds_accepted": 1, "angle_from_the_leaving_atom": 90}, {"atoms": "Si2–F7", "group": "F", "length_ang": 1.737, "bond_order": 0.49, "charge": -0.65, "hydrogen_bonds_accepted": 0, "angle_from_the_leaving_atom": 178}], "other_changing_bonds": [{"atoms": "C5–H22", "length_ang": 1.499, "bond_order": 0.32}, {"atoms": "O8–H23", "length_ang": 1.531, "bond_order": 0.19}, {"atoms": "O9–H22", "length_ang": 1.176, "bond_order": 0.47}, {"atoms": "O9–H23", "length_ang": 1.03, "bond_order": 0.64}]}, "the products' complex"], "barrier_at_25_C_kJ_per_mol": {"ωB97M-V": 160.1, "PBE0-D3(BJ)": 158.6, "r²SCAN-D4": 145.4, "LC-ωPBE-D3(BJ)": 163.6, "CCSD(T)": 170.2, "ωB97M-V in C-PCM": 162.4}}, "a_third_path": {"mechanism": "direct: no adduct of the new group was found to lie on the path", "points": ["the reactants' complex", "saddle 1", "intermediate 1", {"point": "saddle 5", "what": "Between the two ends of its descents, Si2–F7 forms and Si2–C5 breaks.", "unstable_mode_per_cm": "168i", "that_mode_mostly_changes": ["Si2–F7", "Si2–C5"], "free_energy_at_25_C_kJ_per_mol": {"ωB97M-V": 165.9, "PBE0-D3(BJ)": 165.0, "r²SCAN-D4": 151.0, "LC-ωPBE-D3(BJ)": 172.2, "CCSD(T)": 179.1, "ωB97M-V in C-PCM": 168.2}, "energy_without_thermal_terms_by_ωB97M-V_kJ_per_mol": 109.1, "centre": "Si2", "centre's_charge": 1.94, "centre's_neighbours": [{"atoms": "Si2–C5", "group": "CH₃(Si), which leaves", "length_ang": 2.174, "bond_order": 0.28, "charge": -0.99}, {"atoms": "Si2–O1", "group": "OH", "length_ang": 1.601, "bond_order": 0.85, "charge": -0.92, "hydrogen_bonds_accepted": 0, "angle_from_the_leaving_atom": 97}, {"atoms": "Si2–O3", "group": "OH", "length_ang": 1.596, "bond_order": 0.87, "charge": -0.92, "hydrogen_bonds_accepted": 0, "angle_from_the_leaving_atom": 102}, {"atoms": "Si2–O4", "group": "OH", "length_ang": 1.621, "bond_order": 0.8, "charge": -0.91, "hydrogen_bonds_accepted": 0, "angle_from_the_leaving_atom": 96}, {"atoms": "Si2–F7", "group": "F", "length_ang": 2.666, "bond_order": 0.09, "charge": -0.69, "hydrogen_bonds_accepted": 3, "angle_from_the_leaving_atom": 163}]}, "the products' complex"], "barrier_at_25_C_kJ_per_mol": {"ωB97M-V": 165.9, "PBE0-D3(BJ)": 165.0, "r²SCAN-D4": 151.0, "LC-ωPBE-D3(BJ)": 172.2, "CCSD(T)": 179.1, "ωB97M-V in C-PCM": 168.2}}, "net_reaction": {"about": "That bond's reaction with the neutral reagent, between separate molecules in the continuum with no explicit water, each at 1 mol/L but for water, which is pure. Against eight measured equilibria, ωB97M-V's net reactions are 28 kJ/mol (109%) too favourable for the four in which HF replaces a borate's OH, and 6 (47%) off on average for the rest. Against the NBS tables (Wagman et al., J. Phys. Chem. Ref. Data 11, Suppl. 2, 1982), ωB97M-V in SMD hydrates a lone HF 14 kJ/mol (43%) too weakly, and a water 4 kJ/mol (16%) too strongly, which by itself makes the side with HF too high.", "smiles": "F + O[Si](O)(O)C[SiH3] >> C[SiH3] + O[Si](O)(O)F", "free_energy_at_25_C_kJ_per_mol": {"ωB97M-V": -129.9, "PBE0-D3(BJ)": -123.0, "r²SCAN-D4": -136.6, "LC-ωPBE-D3(BJ)": -122.5, "CCSD(T)": -131.2, "ωB97M-V in C-PCM": -133.5}, "energy_without_thermal_terms_by_ωB97M-V_kJ_per_mol": -122.9}, "other_saddles_or_held_points": {"about": "These are the structures' own B3LYP-D4 energies, with no thermal terms, above the reactants' complex. None is on the paths above.", "list": [{"between": ["the reactants' complex", "intermediate 2"], "is_a_saddle": true, "energy_kJ_per_mol": 154.3, "changing_bonds_ang": ["Si–C 1.96", "C–H 1.25", "F–H 1.92", "F–H 1.35"]}, {"between": ["intermediate 2", "an intermediate with the bond whole"], "is_a_saddle": true, "energy_kJ_per_mol": 178.9, "changing_bonds_ang": ["Si–C 2.92", "O–H 0.97"]}]}, "starts_in_the_search": 8076, "series": ["Si–CH₂SiH₃, with OH or F on the centre, in which what changes is the number of F groups on the centre", "Si(OH)₃ bound to a bridging C, in which what changes is the group that leaves", "Si(OH)–CH₂SiH₃, with OH or CH₂SiH₃ on the centre, in which what changes is the number of CH₂SiH₃ groups on the centre", "Si(OH)₃ bound to SiH₃ through a bridge, in which what changes is the bridge", "Si(OH)₃–CH₂SiH₃ with each etchant"], "structures_ang": {"the separate cluster": ["O -1.089 -1.054 -1.231", "Si 0.405 -0.538 -0.759", "O 1.176 -1.625 0.206", "O 1.382 -0.367 -2.080", "C 0.154 1.007 0.211", "Si -0.851 0.900 1.792", "H -1.162 -1.797 -1.848", "H 1.518 -2.446 -0.178", "H 1.048 0.132 -2.840", "H -0.332 1.747 -0.449", "H 1.149 1.413 0.467", "H -0.219 -0.029 2.763", "H -0.950 2.239 2.430", "H -2.228 0.418 1.516"], "the reactants' complex": ["O 0.937 0.121 -1.095", "Si 0.902 -0.099 0.522", "O -0.405 -1.114 0.786", "O 0.681 1.288 1.362", "C 2.472 -0.899 1.070", "Si 3.026 -2.434 0.148", "F -3.013 1.359 -0.913", "O -2.644 -0.965 -0.646", "O -1.725 2.506 1.250", "O -0.678 1.941 -2.254", "H 0.336 0.784 -1.530", "H -0.617 -1.352 1.702", "H -0.197 1.751 1.310", "H 3.284 -0.152 1.010", "H 2.365 -1.164 2.138", "H 3.338 -2.122 -1.271", "H 4.248 -3.004 0.772", "H 1.970 -3.480 0.170", "H -2.877 0.302 -0.782", "H -3.361 -1.389 -0.147", "H -1.817 -1.068 -0.094", "H -1.644 3.457 1.078", "H -2.230 2.153 0.488", "H -0.784 1.784 -3.204", "H -1.568 1.794 -1.870"], "saddle 1": ["O 3.212 0.651 -0.474", "Si 1.603 0.464 -0.272", "O 1.055 0.171 -1.765", "O 1.009 1.753 0.500", "C 1.401 -1.116 0.839", "Si 0.617 -2.549 1.878", "F -1.123 -0.718 0.507", "O -2.561 2.423 -1.564", "O -1.604 -0.143 -2.017", "O -1.581 1.901 0.985", "H 3.756 0.925 0.279", "H 0.087 0.053 -1.954", "H 0.029 1.863 0.698", "H 2.005 -0.706 1.670", "H 2.014 -1.765 0.189", "H -0.196 -1.975 2.967", "H -0.172 -3.422 0.988", "H 1.773 -3.288 2.432", "H 0.137 -0.882 0.653", "H -2.004 3.051 -2.049", "H -2.267 1.534 -1.869", "H -1.621 -0.503 -1.097", "H -1.963 -0.836 -2.592", "H -1.969 2.193 0.125", "H -1.638 0.921 0.944"], "intermediate 1": ["O 0.225 0.414 1.540", "Si -0.085 0.470 -0.036", "O 0.850 1.501 -0.841", "O -0.370 -0.936 -0.741", "C -1.909 1.461 -0.179", "Si -3.573 2.441 -0.395", "F 0.700 -2.904 0.252", "O 3.056 0.352 -1.647", "O 3.100 -1.889 -0.117", "O 0.096 -1.977 2.609", "H 0.145 -0.467 2.029", "H 1.718 1.117 -1.197", "H 0.045 -1.805 -0.348", "H -1.743 1.267 -1.252", "H -2.292 0.643 0.449", "H -4.523 1.520 -1.048", "H -3.273 3.616 -1.237", "H -4.016 2.827 0.959", "H -1.340 2.271 0.307", "H 3.095 -0.503 -1.140", "H 3.005 0.094 -2.581", "H 2.218 -2.329 0.013", "H 3.694 -2.590 -0.426", "H 0.366 -2.463 1.780", "H 0.812 -2.130 3.245"], "saddle 2": ["O 0.642 2.002 0.414", "Si -0.193 1.853 -0.884", "O 0.243 2.656 -2.201", "O -1.595 1.181 -1.052", "C 1.231 -0.497 -1.758", "Si 1.889 -2.224 -2.091", "F -2.598 -0.288 0.505", "O -0.635 -2.070 1.088", "O -2.223 0.830 2.844", "O 0.321 1.128 2.634", "H 0.473 1.530 1.544", "H 1.085 3.143 -2.219", "H -2.070 0.500 -0.320", "H 2.069 0.200 -1.610", "H 0.618 -0.177 -2.614", "H 0.765 -3.169 -2.310", "H 2.752 -2.225 -3.301", "H 2.692 -2.700 -0.936", "H -0.683 0.976 2.774", "H 0.620 -0.563 -0.843", "H -1.344 -1.426 0.863", "H 0.151 -1.523 1.231", "H -2.506 0.225 3.546", "H -2.453 0.378 1.989", "H 0.750 0.258 2.707"], "intermediate 2": ["O -0.222 -0.809 -0.673", "Si -0.101 0.694 -1.091", "O -1.401 1.623 -1.206", "O 1.059 1.199 -2.065", "C -0.812 0.553 2.587", "Si 0.814 1.000 1.830", "F -2.234 -1.823 0.104", "O -3.498 0.635 0.038", "O 3.182 -0.291 -2.245", "O 2.041 -2.332 -0.848", "H -1.340 -1.398 -0.233", "H -2.236 1.311 -0.730", "H 1.905 0.644 -2.171", "H -0.660 0.346 3.659", "H -1.236 -0.343 2.111", "H 1.800 -0.090 1.709", "H 1.424 2.242 2.353", "H 0.560 1.432 0.363", "H -1.525 1.386 2.490", "H -3.579 0.997 0.934", "H -3.217 -0.298 0.165", "H 2.871 -1.122 -1.796", "H 3.377 -0.548 -3.159", "H 1.169 -1.870 -0.768", "H 1.858 -3.137 -1.357"], "held point 1": ["O -1.871 0.836 2.489", "Si -0.902 0.528 1.230", "O 0.053 -0.685 1.662", "O -1.239 0.905 -0.230", "C 2.273 1.682 -0.196", "Si 1.237 2.734 0.921", "F -2.945 -1.985 0.718", "O -0.284 -0.738 -2.059", "O 1.465 -1.817 -0.246", "O -2.011 -2.699 -1.434", "H -2.569 1.504 2.392", "H 0.617 -1.141 0.961", "H -0.643 -0.027 -1.447", "H 2.791 0.900 0.381", "H 3.031 2.317 -0.683", "H 0.373 3.721 0.243", "H 0.251 1.839 1.690", "H 1.988 3.349 2.039", "H -2.550 -2.280 -0.152", "H -0.181 -0.338 -2.935", "H 1.660 1.206 -0.975", "H 0.963 -1.500 -1.035", "H 1.355 -2.780 -0.245", "H -1.496 -3.516 -1.334", "H -1.366 -2.013 -1.755"], "the products' complex": ["O 2.283 1.875 1.475", "Si 0.878 1.068 1.347", "O 1.142 -0.525 1.333", "O -0.068 1.633 2.528", "C 0.871 -1.158 -2.259", "Si 2.193 0.145 -2.470", "F 0.167 1.452 -0.064", "O -2.647 0.989 2.340", "O -2.407 -0.004 -0.241", "O -0.942 -2.097 0.822", "H 3.032 1.600 0.925", "H 0.378 -1.149 1.162", "H -1.040 1.398 2.514", "H 0.426 -1.412 -3.234", "H 1.296 -2.077 -1.823", "H 3.232 -0.309 -3.436", "H 2.885 0.444 -1.188", "H 1.622 1.416 -2.990", "H -1.728 0.558 -0.650", "H -2.892 0.258 2.929", "H -2.695 0.612 1.430", "H -1.560 -1.450 0.409", "H -3.113 -0.087 -0.900", "H -1.384 -2.383 1.636", "H 0.073 -0.797 -1.595"], "saddle 3": ["O 1.629 -0.221 2.200", "Si 0.369 -0.089 1.074", "O 0.125 1.568 1.064", "O 1.137 -0.657 -0.306", "C -0.874 -1.181 1.911", "Si -0.847 -2.968 1.355", "F -1.286 0.065 -0.422", "O -0.111 3.403 -0.967", "O 1.241 0.086 -2.944", "O -0.983 1.359 -2.363", "H 2.463 0.221 1.984", "H 0.641 2.022 1.748", "H 2.023 -1.005 -0.120", "H -0.660 -1.170 2.992", "H -1.895 -0.798 1.765", "H -1.779 -3.787 2.176", "H -1.253 -3.108 -0.067", "H 0.513 -3.551 1.502", "H -1.160 0.716 -1.419", "H -0.037 2.801 -0.186", "H -0.780 4.061 -0.723", "H 1.237 -0.251 -2.015", "H 1.131 -0.699 -3.504", "H -0.157 0.943 -2.759", "H -0.686 2.239 -1.976"], "intermediate 3": ["O 1.015 0.565 1.016", "Si 0.649 0.130 -0.595", "O -0.657 -0.911 -0.012", "O -0.546 1.029 -1.429", "C 1.620 -1.244 -1.435", "Si 2.830 -2.108 -0.305", "F 1.831 1.337 -1.128", "O -3.280 -0.620 0.106", "O -2.510 1.802 0.040", "O -1.105 1.861 2.187", "H 1.774 1.164 1.073", "H -2.301 -0.842 0.076", "H -0.163 1.757 -1.941", "H 0.929 -2.012 -1.819", "H 2.199 -0.849 -2.286", "H 3.856 -1.166 0.216", "H 2.135 -2.711 0.866", "H 3.549 -3.207 -1.007", "H -2.993 0.894 0.123", "H -0.363 -1.557 0.645", "H -3.600 -0.946 0.961", "H -2.020 1.923 0.938", "H -1.751 1.576 -0.616", "H -0.295 1.398 1.849", "H -0.804 2.736 2.477"], "saddle 4": ["O 1.504 -2.430 -1.301", "Si 1.059 -1.580 0.071", "O 2.232 -0.770 0.961", "O -0.569 -1.505 0.496", "C 0.801 0.086 -1.170", "Si 0.439 1.840 -1.752", "F 1.255 -2.994 1.061", "O -1.942 1.450 1.901", "O 0.508 1.330 1.173", "O -2.738 -0.040 -0.202", "H 1.715 -3.357 -1.111", "H 2.628 -1.320 1.654", "H -0.844 -2.217 1.094", "H 0.058 -0.443 -1.793", "H 1.786 -0.035 -1.653", "H -0.863 2.339 -1.246", "H 1.504 2.780 -1.319", "H 0.392 1.851 -3.237", "H -3.514 -0.608 -0.085", "H -2.383 0.968 1.150", "H -2.264 2.364 1.853", "H 0.596 0.712 0.176", "H -0.463 1.370 1.513", "H 1.060 0.837 1.808", "H -1.958 -0.628 -0.041"], "saddle 5": ["O -0.784 -0.129 1.882", "Si -0.313 0.033 0.361", "O 1.004 0.909 0.144", "O -0.662 -1.115 -0.728", "C -1.870 1.420 -0.254", "Si -3.291 2.610 -0.769", "F 1.177 -2.153 0.694", "O 2.612 0.425 -1.822", "O 3.270 -1.975 -0.805", "O 0.582 -1.940 3.164", "H -0.288 -0.775 2.486", "H 1.603 0.757 -0.665", "H -0.071 -1.879 -0.509", "H -1.322 1.343 -1.206", "H -2.468 0.547 0.052", "H -4.046 1.957 -1.858", "H -2.670 3.871 -1.227", "H -4.143 2.831 0.418", "H -1.398 2.013 0.545", "H 2.898 -0.494 -1.563", "H 2.155 0.325 -2.671", "H 2.473 -2.098 -0.213", "H 3.270 -2.738 -1.402", "H 0.958 -2.154 2.261", "H 1.323 -1.592 3.683"]}, "run_times": ["search by a learned potential (OrbMol-v2) plus a model of solvation (25 atoms): 777 s on 32 vCPUs (AMD EPYC).", "convergence of saddles, with the descents to their ends, by B3LYP-D4 in C-PCM water, in PySCF, 9 runs (25 atoms): 316 to 1,027 s each on 8 vCPUs (AMD EPYC).", "relaxation of the lowest candidates by B3LYP-D4 in C-PCM water, in PySCF, 5 runs (25 atoms): 205 to 591 s each on 8 vCPUs (AMD EPYC, Intel Xeon).", "vibrations by B3LYP-D4 in C-PCM water, in PySCF, 11 runs (25 atoms): 528 to 1,052 s each on 16 vCPUs (AMD EPYC, Intel Xeon).", "def2-TZVPD single points in PySCF, in four functionals in SMD water, and in ωB97M-V also in C-PCM and a vacuum, 18 runs (2 to 25 atoms): 11 to 734 s each on 4 vCPUs (AMD EPYC, Intel Xeon).", "search by a learned potential (OrbMol-v2) plus a model of solvation, 3 runs (11 to 14 atoms): 36 to 238 s each on 16 vCPUs (AMD EPYC).", "relaxation of the lowest candidates by B3LYP-D4 in C-PCM water, in PySCF, 9 runs (2 to 14 atoms): 12 to 429 s each on 4 vCPUs (AMD EPYC, Intel Xeon).", "vibrations by B3LYP-D4 in C-PCM water, in PySCF, 6 runs (2 to 14 atoms): 7 to 440 s each on 4 vCPUs (AMD EPYC, Intel Xeon).", "search by a learned potential (OrbMol-v2) plus a model of solvation, 3 runs (2 to 8 atoms): 11 to 142 s each on 4 vCPUs (AMD EPYC, Intel Xeon)."]}